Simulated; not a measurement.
{"formula": "NaLi3SiO4", "space_group": "I4_1/a", "property": "point defect", "of": {"defect": "Li vacancy", "site": ["Li", "16f", 0.0003, 0.385, 0.3212]}, "method": {"name": "r²SCAN supercell at one k-point, searched from several starting structures in PBEsol, corrected for its size, and set against HSE06's band edges", "program": "VASP 6.6.1, with our DFT code for the band edges and the permittivity, and pydefect 0.10.1 for the correction", "known_error": "This sort of defect wasn't checked systematically, but donors' levels deeper than 0.1 eV were 0.4 eV from measured ones on average, and anion vacancies' 0.6 eV, and localised holes were up to 0.8 eV too deep; formation energies were 0.5 eV off for Schottky and Frenkel pairs, nearly all in halides, and a like calculation of neutral oxygen vacancies was 0.8 eV off."}, "notes": ["Charges from +1 to −1 were calculated, in a supercell of 72 atoms whose images lie 9.9 Å apart. There, at one mean-value k-point, away from Γ, VASP relaxed twelve defect structures with PBEsol, and then, with r²SCAN, the best at each charge that the defect held. A relaxation stops, often at its first step in the second functional, once it is predicted to gain under 4 meV more in the first or 8 meV in the second, and that gain is counted. One that runs out of steps may have up to 50 meV left. The size correction (after Kumagai and Oba) uses a static permittivity of 7.4 to 8.1 by axis. Of three sites it is on the one that is lowest at a charge of −1, by 0.01 and 0.20 eV in PBEsol. Its other charges were started only there, and on another site its levels may differ.", "The remaining notes are on the crystal's structure and ground state.", "The gap in r²SCAN is typically 20 to 30% too narrow, by our tests."], "caution": "Some of these results are doubtful; see the notes after them.", "structure": {"origin_choice": 2, "cell": {"a": 10.731, "c": 12.571}, "sites": [["Na", "16f", 0.2214, 0.0136, 0.4046], ["Li", "16f", 0.0003, 0.385, 0.3212], ["Li", "16f", 0.0201, 0.092, 0.056], ["Li", "16f", 0.03, 0.0895, 0.5632], ["Si", "16f", 0.0383, 0.0691, 0.8054], ["O", "16f", 0.0397, 0.3982, 0.9138], ["O", "16f", 0.0519, 0.4234, 0.7009], ["O", "16f", 0.0829, 0.4235, 0.1834], ["O", "16f", 0.0951, 0.4138, 0.453]], "relaxed_in": "r²SCAN", "starting_structure": "a measured one from the Crystallography Open Database"}, "values": {"host_band_gap_eV": 6.47, "stable_charges": [0, -1], "further_charges_may_be_stable": true, "transition_levels": [{"charges": "0/-1", "above_valence_band_eV": 1.93, "below_conduction_band_eV": 4.54, "kind": "hole localised at the defect"}], "formation_energy_with_fermi_level_at_valence_band_top_eV": {"0": 1.6, "-1": 3.53}, "formation_energy_with_fermi_level_in_mid_gap_eV": 0.29, "growth_for_these_energies": {"favours_the_defect": "most", "chemical_potentials_from_elements_at_0_K_eV": {"Li": -2.82}, "in_equilibrium_with": ["O₂ gas at 1000 K and 1 bar", "solid Li₂SiO₃ from the Materials Project", "solid Na₂SiO₃ from the Materials Project"]}, "opposite_growth": {"chemical_potentials_from_elements_at_0_K_eV": {"Li": -0.35}, "in_equilibrium_with": ["elemental Na", "solid Li₄SiO₄ from the Materials Project"], "adds_to_formation_energy_eV": 2.47}, "unpaired_electrons": {"0": 1, "-1": 0}, "capture_of_a_carrier": {"charge_before": 0, "captures": "electron", "zero_phonon_line_eV": 4.54, "relaxation_energy_eV": 1.31, "mean_phonon_energy_meV": 79, "huang_rhys_factor": 16.7, "classical_barrier_to_nonradiative_capture_eV": 1.99, "emission_peak_if_radiative_eV": 3.23, "emission_width_at_300_K_eV": 0.79}}, "ground_state": {"method": "r²SCAN", "program": "our DFT code", "energy_above_hull_meV_per_atom": 0, "magnetic_order": "none"}, "notes_on_the_results": {"notes": ["Aligned by the mean electrostatic potential, HSE06's valence-band top lies 0.82 eV below r²SCAN's, and its conduction-band bottom 0.20 eV above r²SCAN's, whose gap is 5.46 eV with the supercell's settings. Unless it is said below, a deep level stays put while those edges move, so its depth changes by that edge's shift.", "At the level (0/−1) the hole is localised on a single O (one with 2 Li, 1 Na and 1 Si neighbours). Its energy is taken from the orbital that it empties, in the distorted cell with that orbital filled, since r²SCAN would spread it out, and moves with the valence-band top from r²SCAN to HSE06. It isn't known whether the defect can turn positive, since no starting structure put a second hole into the first one's distortion.", "At a charge of −1, its 4 nearest O (at first 1.90 to 2.15 Å away) move about 0.15 Å outwards. At a charge of 0 the defect has the localised hole. 74% of its orbital is on one O, with 19% in all on two more O nearby. The first O's bond to Si, of 1.62 Å, lengthens by 0.06 Å, its 2 bonds to Li, of 1.80 to 1.89 Å, lengthen by between 0.12 and 0.15 Å, and its bond to Na, of 2.33 Å, lengthens by 0.28 Å. The O moves 0.19 Å relative to those neighbours.", "At a charge of 0 the defect can capture an electron from the conduction-band bottom, which frees 4.54 eV. The atoms then move, by 1.8 amu^½ Å in mass-weighted distance, and give 1.31 eV to phonons, so the emission peaks at 3.23 eV. Of that relaxation, 0.54 eV is the correction for the cell's size, mostly for the ions' polarisation beyond it. The motion and its forces are only those within the cell. By the forces that set off that motion, the phonons' mean energy is 79 meV, and so the Huang–Rhys factor is 17. That makes the band 0.76 eV wide at half its height in the cold, and 0.79 eV at 300 K. The two states' parabolas cross 2.0 eV up, which is the classical barrier to capture without light. Any error in HSE06's gap passes into these energies. Stiff modes rule the phonons' mean energy, so the Huang–Rhys factor is a lower bound. In our tests in GaN, this method's emission peaks were 0.15 to 0.9 eV too low.", "With the Fermi level at the valence-band top, Si on Li's site and a distant vacancy of Si together cost 1.8 eV less, so there this vacancy may turn into such a pair. With the Fermi level at the valence-band top, Na on Li's site and a distant vacancy of Na together cost 0.7 eV less, so there this vacancy may turn into such a pair. By this method a hole also traps itself in the perfect crystal, by 0.95 eV, so no more than the rest of its depth binds it to the defect.", "O₂ is taken as no richer than at 1000 K and 1 bar, and all else is at 0 K. With the Fermi level less than 2.95 eV below the conduction-band bottom its energy is below zero, so it would form until it had pushed the Fermi level back.", "HSE06 often makes so wide a gap too narrow, by a few tenths of an eV or, in the widest, by over 2 eV, so levels may lie further from one edge or both than is given, and one just inside the true gap may be missed. The edges' error also passes into the formation energies of charged states, and of those with a shallow or localised carrier."]}, "run_times": {"this_property": ["Our DFT code, r²SCAN single point (72 atoms, 16 k-points): 7 s on 16 vCPUs (AMD EPYC).", "Our DFT code, HSE06 single point with band energies (72 atoms, 2×2×2 k-mesh, bands at 2 k-points): 4.9 min on 16 vCPUs (AMD EPYC).", "Our DFT code, r²SCAN single point with band energies (72 atoms, 3×3×3 k-mesh, bands at 4 k-points): 11 s on 16 vCPUs (AMD EPYC).", "Our DFT code, r²SCAN DFPT Γ-point phonons, permittivity and Born charges with their ground state (72 atoms, 16 k-points, further k-points of its own for the field's response): 4.5 min on 16 vCPUs (AMD EPYC).", "pydefect, finite-size charge corrections, 21 runs: 2 to 4 s each on 4 vCPUs (AMD EPYC), summing to 57 s.", "Its runs, timed or not, include those on the perfect crystal, and any on an element, but not those behind its hull of competing phases."]}}